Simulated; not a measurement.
{"formula": "La6GeAs2Se3", "space_group": "C2/m", "property": "orbital make-up of the electronic states", "method": {"name": "r²SCAN+rVV10, with Löwdin's projections of the states", "program": "our DFT code", "known_error": "In our tests on 61 crystals, our DFT code and VASP agreed within 0.05 eV on a centre and 1 point on a share nine times in ten, but another choice of orbitals often changes a share by 10 to 60% of itself, and typically moves a centre by 0.1 eV, or by 0.3 for an early metal's d and 0.7 for a metal's p."}, "notes": ["Our DFT code projects the states on free atoms' orbitals, made orthogonal by Löwdin's method, and our own script averages over energy, so counts and shares are approximate.", "A shell's centre is the mean energy of the middle 80% of its filled states, over all its element's atoms, and its marks are the means around their 10% and 90% points. Its count includes its share of the bonds, so a formally empty shell has one too.", "Energies are from the Fermi level, and states are counted down to −12 eV, or −17 for La 5d, Ge 4s, Ge 4p, As 4s, As 4p and Se 4p. A shell may have gaps between its marks, so its centre is a mean and needn't be a level. Weight in a distant band can pull a mark far out, and the centre too.", "Densities of states are of both spins, and are converged to about 5%, except beside narrow peaks and in dips. Those at the Fermi level are averaged over about 0.1 eV, so beside a steep edge they take in its tail.", "The rest of the states lies in shells that aren't named, such as most elements' outer s, or in no orbital, as between the atoms. Most metals' empty p shells aren't projected on, so their neighbours' counts and shares take in part of that weight.", "The d shell of La is wide enough to take in part of the neighbours' states, so its weight in the filled states and at the Fermi level can be too high.", "The f shell of La is empty in the free atom, so its count is mixed in from other states, and its weight in the filled states and at the Fermi level depends much on the projection.", "These states are calculated without spin–orbit coupling, which would split Se 4p."], "values": {"filled_shells": {"La 5d": {"electrons_per_atom": 2.0, "centre_eV": null, "lower_mark_eV": null, "upper_mark_eV": -0.6}, "La 4f": {"electrons_per_atom": 0.2, "centre_eV": -2.19, "lower_mark_eV": -4.5, "upper_mark_eV": -0.3}, "Ge 4s": {"electrons_per_atom": 1.3, "centre_eV": -7.61, "lower_mark_eV": -7.7, "upper_mark_eV": -7.0}, "Ge 4p": {"electrons_per_atom": 3.0, "centre_eV": -1.31, "lower_mark_eV": -2.0, "upper_mark_eV": -1.0}, "As 4s": {"electrons_per_atom": 1.5, "centre_eV": -10.49, "lower_mark_eV": -10.6, "upper_mark_eV": -10.4}, "As 4p": {"electrons_per_atom": 3.8, "centre_eV": -2.5, "lower_mark_eV": -3.3, "upper_mark_eV": -2.1}, "Se 4p": {"electrons_per_atom": 4.5, "centre_eV": -4.09, "lower_mark_eV": -4.6, "upper_mark_eV": -3.2}}, "states_at_the_fermi_level_per_eV_per_atom": 0.33, "mean_states_per_eV_per_atom_in_ranges_from_the_fermi_level": {"−1.5 to 0 eV": 0.4, "−0.3 to 0 eV": 0.28, "0 to 0.3 eV": 0.37, "0 to 1.5 eV": 0.71}, "shares_at_the_fermi_level_percent": {"La 5d": 74, "La 4f": 11, "Se 4p": 4, "Ge 4p": 3, "As 4p": 3, "the rest": 4}, "states_at_the_fermi_level_per_eV_per_atom_of_its_element": {"La 5d": 0.49, "La 4f": 0.076, "Ge 4s": 0.001, "Ge 4p": 0.14, "As 4s": 0.001, "As 4p": 0.062, "Se 4p": 0.051}}, "structure": {"cell": {"a": 18.962, "b": 4.347, "c": 8.706, "beta": 103.35}, "sites": [["La", "4i", 0.1637, 0, 0.087], ["La", "4i", 0.1684, 0, 0.5783], ["La", "4i", 0.4984, 0, 0.7565], ["Ge", "2a", 0, 0, 0], ["As", "4i", 0.3325, 0, 0.6652], ["Se", "2c", 0, 0, 0.5], ["Se", "4i", 0.3326, 0, 0.1675]], "relaxed_in": "r²SCAN+rVV10", "starting_structure": "a calculated one from the Alexandria database"}, "ground_state": {"method": "r²SCAN+rVV10", "program": "our DFT code", "energy_above_hull_meV_per_atom": 6, "magnetic_order": "none"}, "notes_on_the_results": {"notes": ["Part of La 5d lies far down, among the s bands, which pull its lower mark down to −8.3 eV, and can pull its centre too, which comes out at −2.88 eV, so neither is given as a value.", "Within 1.5 eV of the Fermi level the density of states, per eV and atom and averaged over about 0.1 eV, is highest (1.38) at the upper end of that range. Within 1.5 eV of the Fermi level it is lowest (0.10) at −0.75 eV."]}, "run_times": {"this_property": ["Our DFT code, r²SCAN+rVV10 single point with density of states (12 atoms, 405 k-points, 2,048-point k-mesh for the density of states): 2.3 min on 16 vCPUs (AMD EPYC)."]}}